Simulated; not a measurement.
{"formula": "Y2RuPt3Si4", "space_group": "P-4m2", "property": "electric field gradients and quadrupole couplings", "method": {"name": "r²SCAN", "program": "dft", "known_error": "These runs use's own PAW data, which differ from the ground state's."}, "notes": ["The gradients are for atoms at rest. Vzz is the tensor's principal value of largest size. A coupling is the size of eQVzz/h, for the isotope's tabulated quadrupole moment Q (Stone, IAEA, INDC(NDS)-0833, 2021). A site's number counts its element's sites in the structure's order.", "Spin–orbit coupling is left out, which can move the gradients at and beside Pt. In our tests it moved some heavy elements' by next to nothing, and Bi's in Bi₂Se₃ by over half."], "caution": "Some of these results are doubtful; see the notes after them.", "structure": {"cell": {"a": 4.12, "c": 9.936}, "sites": [["Y", "2g", 0, 0.5, 0.2531], ["Ru", "1a", 0, 0, 0], ["Pt", "1b", 0.5, 0.5, 0], ["Pt", "2g", 0, 0.5, 0.6282], ["Si", "1c", 0.5, 0.5, 0.5], ["Si", "1d", 0, 0, 0.5], ["Si", "2g", 0, 0.5, 0.8708]], "relaxed_in": "r²SCAN", "starting_structure": "a calculated one from the Alexandria database"}, "values": {"sites": {"Y": {"Vzz_1e21_V_per_m2": 2.74, "asymmetry": 0.4}, "Ru": {"Vzz_1e21_V_per_m2": -2.74, "asymmetry": 0.0, "isotope": "101Ru", "quadrupole_coupling_size_MHz": 30.5, "highest_NQR_line_MHz": 9.14}, "Pt1": {"Vzz_1e21_V_per_m2": 8.48, "asymmetry": 0.0, "Vzz_axis": "along c"}, "Pt2": {"Vzz_1e21_V_per_m2": -1.38, "asymmetry": 0.79, "Vzz_axis": "at right angles to c"}, "Si1": {"Vzz_1e21_V_per_m2": -2.62, "asymmetry": 0.0}, "Si2": {"Vzz_1e21_V_per_m2": -2.73, "asymmetry": 0.0}, "Si3": {"Vzz_1e21_V_per_m2": 1.6, "asymmetry": 0.12}}}, "ground_state": {"method": "r²SCAN", "program": "dft", "energy_above_hull_meV_per_atom": 0, "magnetic_order": "none"}, "notes_on_the_results": {"notes": ["At Pt2, a coarser mesh of k-points changes the gradient by 7%.", "By Löwdin's projections in the DFT code, Pt1's d orbitals hold 8.91 electrons, and dxy + dx²−y² − (dxz + dyz)/2 − dz² is −0.11, with z along the axis of Vzz; Pt2's d orbitals hold 8.93 electrons, and dxy + dx²−y² − (dxz + dyz)/2 − dz² is +0.02, with z along the axis of Vzz. These counts move charge from anions to cations, so they compare only between sites with like neighbours, and to about 0.03 electron. A positive imbalance makes Vzz more positive, but uneven p orbitals, which aren't counted, often outweigh it.", "The gradient at Pt1 and Pt2 is what is left of large parts that cancel.", "At Y, Ru, Si1, Si2 and Si3, a coarser mesh of k-points may change the gradient by up to a quarter, or by 0.04 × 10²¹ V/m² where it is small.", "We haven't compared a gradient at Pt1 and Pt2 with measurement, so the known error doesn't cover it."]}, "run_times": {"this_property": ["r²SCAN single point with electric field gradients (10 atoms, 2,352 k-points): 2.3 min on 4 vCPUs (Intel Xeon).", "r²SCAN single point with electric field gradients on a coarser k-mesh as a check (10 atoms, 1,152 k-points): 34 s on 4 vCPUs (Intel Xeon).", "r²SCAN single point (10 atoms, 576 k-points): 37 s on 4 vCPUs (AMD EPYC).", "Together these used 14 vCPU-minutes."]}}